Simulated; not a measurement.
{"formula": "BaSrGeS4", "space_group": "P2_1/m", "property": "point defect", "of": {"defect": "S vacancy", "site": ["S", "4f", 0.4998, 0.0051, 0.2503]}, "method": {"name": "r²SCAN+rVV10 supercell at one k-point, searched from several starting structures in PBEsol, corrected for its size, and set against HSE06's band edges", "program": "VASP 6.6.1, with our DFT code for the band edges and the permittivity, and pydefect 0.10.1 for the correction", "known_error": "Seven anion vacancies' levels were 0.6 eV from measured ones on average; formation energies were 0.5 eV off for Schottky and Frenkel pairs, nearly all in halides, and a like calculation of neutral oxygen vacancies was 0.8 eV off."}, "notes": ["The remaining notes are on the crystal's structure and ground state.", "The gap in r²SCAN+rVV10 is typically 20 to 30% too narrow, by our tests."], "caution": "Some of these results are doubtful; see the notes after them.", "structure": {"cell": {"a": 6.724, "b": 6.733, "c": 8.546, "beta": 108.42}, "sites": [["Ba", "2e", 0.2244, 0.25, 0.4287], ["Sr", "2e", 0.2756, 0.25, 0.9479], ["Ge", "2e", 0.7166, 0.25, 0.8045], ["S", "2e", 0.898, 0.25, 0.0686], ["S", "2e", 0.9101, 0.25, 0.6371], ["S", "4f", 0.4998, 0.0051, 0.2503]], "relaxed_in": "r²SCAN+rVV10", "starting_structure": "a calculated one from the Alexandria database"}, "values": {"host_band_gap_eV": 3.54, "stable_charges": [2, 0], "further_charges_may_be_stable": true, "transition_levels": [{"charges": "+2/0", "above_valence_band_eV": 1.16, "below_conduction_band_eV": 2.38}], "formation_energy_with_fermi_level_at_valence_band_top_eV": {"+2": -1.21, "+1": 0.21, "0": 1.12}, "formation_energy_with_fermi_level_in_mid_gap_eV": 1.12, "growth_for_these_energies": {"favours_the_defect": "most", "chemical_potentials_from_elements_at_0_K_eV": {"S": -0.9}, "in_equilibrium_with": ["elemental Ge", "solid Ba₂GeS₄ (structure by analogy)", "solid SrS from the Materials Project"]}, "opposite_growth": {"chemical_potentials_from_elements_at_0_K_eV": {"S": 0.0}, "in_equilibrium_with": ["elemental S"], "adds_to_formation_energy_eV": 0.9}, "capture_of_a_carrier": {"charge_before": 2, "captures": "electron", "zero_phonon_line_eV": 2.13, "relaxation_energy_eV": 1.52, "mean_phonon_energy_meV": 18, "huang_rhys_factor": 84.2, "classical_barrier_to_nonradiative_capture_eV": 0.06, "emission_peak_if_radiative_eV": null, "emission_width_at_300_K_eV": null}}, "ground_state": {"method": "r²SCAN+rVV10", "program": "our DFT code", "energy_above_hull_meV_per_atom": 0, "magnetic_order": "none"}, "notes_on_the_results": {"notes": ["By its imaginary polar vibration the perfect crystal would distort at 0 K, and these numbers are for the undistorted form.", "Charges from +2 to 0 were calculated, in a supercell of 56 atoms whose images lie 11.3 Å apart. There, at one mean-value k-point, away from Γ, VASP relaxed seven defect structures with PBEsol, and then, with r²SCAN+rVV10, the best at each charge that the defect held. A relaxation stops, often at its first step in the second functional, once it is predicted to gain under 4 meV more in the first or 8 meV in the second, and that gain is counted. One that runs out of steps may have up to 50 meV left. The size correction (after Kumagai and Oba) uses a static permittivity taken as 10 to 90 by axis. In our DFT code's perturbation theory with r²SCAN a polar vibration is imaginary, at 31i cm⁻¹, so the crystal has no static permittivity of its own, and that vibration is taken as real and very soft. Of three sites it is on the one that is lowest at a charge of +2, by 0.51 and 0.87 eV in PBEsol. Its other charges were started only there, and on another site its levels may differ.", "Aligned by the mean electrostatic potential, HSE06's valence-band top lies 0.38 eV below r²SCAN+rVV10's, and its conduction-band bottom 0.23 eV above r²SCAN+rVV10's, whose gap is 2.92 eV with the supercell's settings. Unless it is said below, a deep level stays put while those edges move, so its depth changes by that edge's shift.", "The level (+2/0) takes more than one electron at once (negative U), and there the charge +1 lies 0.25 eV higher.", "At a charge of +2, one Ge atom nearby moves 1.0 Å away from the site, and then has 4 S at 2.15 to 2.46 Å. At a charge of 0, its nearest Ge (at first 2.20 Å away) moves about 0.45 Å inwards.", "At a charge of +2 the defect can capture an electron from the conduction-band bottom, which frees 2.13 eV. The atoms then move, by 14.6 amu^½ Å in mass-weighted distance, and give 1.52 eV to phonons, so the emission peaks at 0.61 eV. Of that relaxation, 0.34 eV is the correction for the cell's size, mostly for the ions' polarisation beyond it. The motion and its forces are only those within the cell. By the forces that set off that motion, the phonons' mean energy is 18 meV, and so the Huang–Rhys factor is 84. That makes the band 0.39 eV wide at half its height in the cold, and 0.67 eV at 300 K. The two states' parabolas cross 0.06 eV up, which is the classical barrier to capture without light. Any error in HSE06's gap passes into these energies. This capture is at the level (+2/+1), 1.41 eV above the valence-band top and 2.13 eV below the conduction-band bottom. That isn't among the levels above, since the state at a charge of +1 misses being stable by 0.25 eV where it comes nearest. In that state, with one unpaired electron and 92% of the atoms' spin on one Ge and three S, its nearest Ge (at first 2.20 Å away) moves about 0.1 Å inwards. Stiff modes rule the phonons' mean energy, so the Huang–Rhys factor is a lower bound. By these energies so much of what the capture frees goes to phonons that it would hardly give light, so its peak and width are only for information. In our tests in GaN, this method's emission peaks were 0.15 to 0.9 eV too low.", "No run was made at a negative charge, since the search stops where PBEsol shows no level of the defect's own for more electrons, so such a state isn't ruled out.", "With the Fermi level less than 0.60 eV above the valence-band top its energy is below zero, so it would form until it had pushed the Fermi level back.", "Only the nearest neighbours are listed, so longer bonds may be left out. HSE06 often makes so wide a gap too narrow, by a few tenths of an eV or, in the widest, by over 2 eV, so levels may lie further from one edge or both than is given, and one just inside the true gap may be missed. The edges' error also passes into the formation energies of charged states, and of those with a shallow or localised carrier."]}, "run_times": {"this_property": ["Our DFT code, r²SCAN single point, 2 runs (14 atoms): 8 s (24 k-points) and 26 s (96 k-points) on 4 vCPUs (AMD EPYC).", "Our DFT code, r²SCAN single point with band energies, 2 runs (14 atoms, 24 k-points): 8 s (bands at 37 k-points) and 10 s (bands at 84 k-points) on 16 vCPUs.", "Our DFT code, HSE06 single point with band energies (14 atoms, 24 k-points, bands at 4 k-points): 2.0 min on 16 vCPUs (AMD EPYC).", "Our DFT code, r²SCAN single point with band energies (14 atoms, 60 k-points, bands at 4 k-points): 14 s on 4 vCPUs (AMD EPYC).", "Our DFT code, r²SCAN DFPT Γ-point phonons, permittivity and Born charges with their ground state (14 atoms, 48 k-points, further k-points of its own for the field's response): 77 s on 16 vCPUs (AMD EPYC).", "pydefect, finite-size charge corrections, 10 runs: 2 to 3 s each on 4 vCPUs (AMD EPYC), summing to 27 s.", "Its runs, timed or not, include those on the perfect crystal, and any on an element, but not those behind its hull of competing phases."]}}